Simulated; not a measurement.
{"formula": "CsTl2RhF6", "space_group": "P2_1/c", "property": "Bader charges", "method": {"name": "r²SCAN, with Bader's analysis of the density", "program": "our DFT code", "known_error": "In our tests on over 100 crystals, our DFT code's and VASP's mean charges of an element differed by 0.01 e in the median, and by about 0.3 e at most, in perchlorates, where our DFT code's match a calculation with all the electrons."}, "notes": ["A Bader charge is not an oxidation state: in a salt it's usually smaller, and in an alloy it also counts how the atoms share the space.", "Our own script averages the atoms' charges, and gives any maximum of the density on a bond between two like atoms of a non-metal or metalloid to those atoms.", "The values leave out spin–orbit coupling.", "The remaining notes are on the crystal's structure and ground state.", "In our tests on compounds of Rh, Ir, Pd, Pt or Au with oxygen or a halogen, the gap in r²SCAN was typically 30 to 50% narrower than HSE06's, which may itself be too wide.", "With spin–orbit coupling a gap in r²SCAN is usually too narrow, so it needn't be nearer the real one than the gap without."], "structure": {"cell": {"a": 5.97, "b": 7.173, "c": 10.981, "beta": 121.93}, "sites": [["Cs", "2a", 0, 0, 0], ["Tl", "4e", 0.2428, 0.0319, 0.7298], ["Rh", "2d", 0.5, 0, 0.5], ["F", "4e", 0.2361, 0.0984, 0.3061], ["F", "4e", 0.2099, 0.6359, 0.0009], ["F", "4e", 0.4282, 0.2142, 0.5899]], "relaxed_in": "r²SCAN", "starting_structure": "a calculated one from the Alexandria database"}, "values": {"mean_charges_e": {"Cs": 0.91, "Tl": 0.87, "Rh": 1.65, "F": -0.72}, "mean_basin_volumes_Å3": {"Cs": 35.0, "Tl": 30.9, "Rh": 12.0, "F": 15.1}}, "ground_state": {"method": "r²SCAN", "program": "our DFT code", "energy_above_hull_meV_per_atom": 29, "magnetic_order": "none"}, "run_times": {"this_property": ["Our DFT code, r²SCAN single point with Bader charges (20 atoms, 96 k-points): 14 s on 16 vCPUs (Intel Xeon)."]}}